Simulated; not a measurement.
{"material": "amorphous As₂₄Te₇₆", "nominal_atomic_percent": {"As": 24.0, "Te": 76.0}, "how_its_cells_were_made": "A learned potential (a NEP) cooled 6 melts of about 100 atoms (starting temperature 1200 K) at 0.7 K/ps, under 0.3 GPa, and another, PET-MAD, annealed them. VASP, in r²SCAN+rVV10 without spin, then relaxed each glass's atoms and volume at 0 K. The melts were cooled under a load, which was chosen to bring six trial glasses near their measured densities. So fast a quench leaves more disorder than a real glass has, and the composition may really crystallise or unmix.", "cell": "Number 6 of 6. One cell's values scatter about the glass's.", "atoms_in_the_cell": {"As": 24, "Te": 76}, "structure": {"method": "A learned potential's quench, last relaxed in r²SCAN+rVV10 by our DFT code.", "cubic_cell_side_angstrom": 15.168, "positions_angstrom": {"As": [[12.53, 7.46, 9.08], [14.94, 7.69, 5.8], [5.07, 4.69, 4.76], [5.12, 1.39, 11.79], [8.32, 0.54, 8.97], [6.62, 9.54, 7.4], [8.88, 6.61, 2.92], [1.39, 13.4, 5.22], [12.08, 9.94, 14.61], [2.07, 1.69, 8.61], [14.4, 8.57, 11.87], [5.4, 5.73, 8.37], [8.79, 6.41, 8.63], [0.45, 1.37, 6.71], [9.36, 8.6, 7.55], [9.09, 7.31, 0.56], [5.94, 11.69, 13.73], [1.06, 3.73, 3.62], [5.68, 8.35, 5.46], [6.47, 6.17, 6.19], [10.74, 3.63, 1.44], [6.47, 2.63, 4.94], [3.22, 13.24, 14.21], [6.89, 14.7, 2.17]], "Te": [[0.5, 6.27, 11.47], [4.5, 9.93, 1.81], [2.84, 5.28, 7.88], [5.6, 8.13, 9.43], [13.5, 11.48, 1.07], [2.96, 2.12, 0.8], [11.1, 5.18, 8.74], [9.15, 0.59, 3.07], [7.33, 13.92, 13.37], [14.14, 8.19, 14.45], [8.94, 12.56, 11.53], [10.1, 9.83, 9.73], [0.12, 13.42, 7.55], [3.84, 3.63, 11.21], [13.42, 0.02, 13.94], [14.72, 6.05, 8.75], [4.8, 11.5, 11.38], [11.34, 11.64, 7.95], [3.27, 9.15, 6.3], [8.56, 7.11, 11.17], [9.38, 0.73, 6.57], [7.56, 2.37, 12.16], [14.49, 13.77, 3.59], [5.77, 14.14, 4.49], [5.0, 2.38, 7.14], [3.52, 8.96, 14.4], [11.13, 0.5, 12.42], [7.7, 12.25, 1.62], [2.58, 13.91, 1.57], [8.05, 10.14, 13.41], [14.58, 2.26, 2.08], [11.11, 6.84, 12.24], [1.54, 10.93, 14.27], [12.72, 3.8, 14.82], [0.27, 2.26, 10.44], [2.19, 5.89, 14.37], [11.41, 4.03, 12.41], [11.37, 5.71, 5.63], [1.13, 10.46, 11.44], [6.89, 12.25, 9.58], [1.83, 14.74, 12.63], [2.43, 14.22, 8.8], [9.66, 1.34, 0.45], [4.84, 11.54, 6.99], [0.34, 8.21, 3.25], [6.73, 8.28, 15.15], [10.33, 12.64, 3.42], [2.21, 11.3, 2.52], [5.81, 15.13, 8.29], [4.66, 5.51, 13.03], [13.08, 2.09, 9.03], [8.57, 4.98, 14.65], [8.01, 3.09, 9.53], [12.32, 13.69, 5.3], [12.19, 11.16, 12.33], [11.87, 13.69, 1.0], [2.33, 0.71, 5.01], [2.27, 6.52, 5.46], [14.86, 5.62, 2.36], [4.89, 0.73, 14.37], [11.99, 8.28, 6.55], [14.19, 10.06, 8.99], [7.0, 3.65, 1.35], [8.61, 9.02, 3.95], [14.64, 13.05, 12.47], [11.5, 6.52, 2.85], [8.99, 12.83, 7.04], [12.18, 2.43, 3.4], [11.15, 9.94, 3.05], [6.35, 11.46, 4.05], [0.26, 10.16, 6.53], [8.71, 3.49, 6.02], [14.9, 3.73, 5.86], [11.99, 14.89, 9.92], [1.27, 3.23, 14.16], [5.45, 5.74, 2.35]]}}, "density": {"method": "The volume that VASP's r²SCAN+rVV10 gave after the learned potential's quench.", "known_error": "It was about 4% under the measured density in 32 chalcogenide glasses and films.", "g_per_cm3": 5.47}, "thermal_conductivity": {"method": "Calculated by the harmonic theory of Allen and Feldman, in r²SCAN+rVV10 without spin, by our plane-wave PAW DFT code. That relaxed the cell's atoms again at its volume, to 0.003 eV/Å, and found its force constants by perturbation theory, at 300 eV and Γ. They were interpolated to 4×4×4 wavevectors. The long-ranged forces of the Born charges are left out in this cell, and the levels there are smeared by 0.05 eV. A mode's diffusivity sums its couplings to the others by the heat flux, and we gave that sum's delta function a Gaussian's standard deviation of 0.27 meV, which is four spacings of the lower half of the modes. The modes have Bose–Einstein statistics, and the structure is frozen at every temperature. Anharmonicity, the long free paths of sound waves, any electrons' heat and a film's interfaces are left out.", "known_error": "It usually reads low, and it failed its check on changes. For about 35 chalcogenide glasses and films at room temperature, it gave a median of about 0.75 of the measured value, and 0.6 to 1.15 for eight in ten. Most bulk selenides read about 0.7, as did Ge₂Sb₂Te₅, the best-measured film, while one laboratory's films and two Te-rich glasses mostly read high. It followed the changes among bulk Ge–Ga–Se glasses, but among like tellurides it did worse than assuming none. Other temperatures are unchecked, and many such glasses soften or crystallise below 600 K.", "cautions": ["Some of these results are doubtful; see the notes after them."], "at_300_k_w_per_m_k": 0.13, "along_x_y_and_z_at_300_k_w_per_m_k": [0.14, 0.131, 0.118], "by_temperature_w_per_m_k": {"100 K": 0.123, "150 K": 0.127, "200 K": 0.129, "250 K": 0.129, "300 K": 0.13, "400 K": 0.13, "500 K": 0.13, "600 K": 0.13}, "notes_on_the_results": {"cautions": ["In this cell, some interpolated modes away from Γ are imaginary, and are left out.", "Its response to a field was very uneven, or off by over 10% by the program's estimate, so it was run again without the field."]}}, "run_times": ["r²SCAN+rVV10 relaxation, perturbation theory with a field and Allen–Feldman sums in our DFT code (100 atoms): 3,108 s on 16 vCPUs (AMD EPYC).", "r²SCAN+rVV10 relaxation, perturbation theory and Allen–Feldman sums in our DFT code (100 atoms): 3,576 s on 16 vCPUs (AMD EPYC)."]}